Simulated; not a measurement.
{"title": "Pb in place of Si, by its depth in H-covered Si(110)", "sort": "surface segregation", "process": "epitaxy on Si from the vapour, or its doping, pretreatment or contamination", "equation": "Pb (deep) + Si (shallow) → Pb (shallow) + Si (deep)", "surface": "H-covered Si(110): unreconstructed. Each dangling bond bears H.", "series": [{"series": "surface segregation, as the dopant changes (crystal: Si; face: (110); cover: H)", "what_changes": "the dopant", "here": "Pb"}, {"series": "surface segregation, as the face changes (dopant: Pb; crystal: Si; cover: H)", "what_changes": "the face", "here": "(110)"}, {"series": "surface segregation, as the crystal changes (dopant: Pb; face: (110); cover: H)", "what_changes": "the crystal", "here": "Si"}, {"series": "surface segregation, as the cover changes (dopant: Pb; crystal: Si; face: (110))", "what_changes": "the cover", "here": "H"}], "method": {"slab": "The slab has 9 atomic layers, and was built at the bulk's r²SCAN+rVV10 lattice constants. Its lowest layer is held, as is the underside's ending of H. The top's reconstruction and cover were chosen, and weren't tested against others. The dopant was relaxed from the lattice's sites. No other form, such as an interstitial, was searched for. For this record DFT relaxed all but the 24 held atoms of the slab's 132 (PbSi₁₀₇H₂₄), in a periodic cell of 11.53 by 10.87 Å at 90° (1.25 nm²) that is 30 Å high.", "dft": "Plane-wave PAW DFT in our DFT code, with a cutoff of 510 eV (around which the plane waves fade out), a 2×2 mesh of k-points shifted from Γ by 0.5 and 0.5 of a step, Gaussian smearing of 0.02 eV and a dipole correction. Structures were converged on r²SCAN+rVV10's own forces, to 0.03 eV/Å unless a doubt says otherwise, by our optimiser, in which a learned potential only chooses the next point. Each energy is then a single point with a search for lower electronic states, magnetic ones included. The values in HSE06-D3(BJ), rev-vdW-DF2, RPBE and ωB97M-V are such single points on r²SCAN+rVV10's structures, and not those methods' own minima or saddles. RPBE has no dispersion term, so can put a state that dispersion binds, as it does a large adsorbed molecule, far too high.", "search": "Each slab was relaxed by DFT from the built lattice, with no search for rebuilt forms, so a lower form may exist."}, "known_errors": ["This sort of step missed our check against measurements. Against 6 measured segregation enthalpies on Si(001) and Ge(001), r²SCAN+rVV10 was off by 0.29 eV on average (53% of their mean size), and too low in 4. On the same structures the error was 0.30 eV (53%) in HSE06-D3(BJ), 0.26 eV (47%) in rev-vdW-DF2, 0.28 eV (51%) in RPBE. Of 9 differences over 0.3 eV between those cases, r²SCAN+rVV10 had the right sign in 8, and was off by 0.39 eV (72%) on average. The references are all one laboratory's, from growth that may not have reached equilibrium, and no compound was checked.", "On our structures, mostly of non-metals, VASP's single points repeated 133 of r²SCAN+rVV10's barriers to 0.008 eV on average (1% of their mean size), and 159 reaction energies to 0.012 eV (1%). A finer k-mesh moved such values by under 0.01 eV on average (under 1%), and by 0.17 eV at most.", "Segregation energies can depend more on the k-mesh than that average, where the dopant gives a carrier. A dopant can also give its carrier to the surface's own states, and its energy then needn't have levelled off by the deep reference's layer.", "Energies are electronic ones, extrapolated to no smearing, with no zero-point, thermal or entropy terms and no spin–orbit coupling. They hold for this slab and coverage, and the slab's size wasn't varied for this case."], "values": [{"quantity": "segregation energy to the top atomic layer", "definition": "The neutral slab's energy with the Pb atom there, less that with it in the sixth atomic layer, so it's negative where the shallower site is favoured. There is one Pb atom to 125 Å² of the face, so neither state is the dilute bulk's. In a covered site the Pb atom starts bonded to that site's H.", "eV": {"r²SCAN+rVV10": 0.11, "HSE06-D3(BJ)": 0.17, "rev-vdW-DF2": 0.06, "RPBE": 0.06, "ωB97M-V": 0.14}, "agreement": "The slab's 4 methods with dispersion agree on the sign, and span 0.11 eV, or 100% of r²SCAN+rVV10's value. RPBE, without dispersion, has the same sign as r²SCAN+rVV10."}, {"quantity": "segregation energy to the second atomic layer", "definition": "As for the value before, at this site.", "eV": {"r²SCAN+rVV10": -0.14, "HSE06-D3(BJ)": -0.09, "rev-vdW-DF2": -0.16, "RPBE": -0.16, "ωB97M-V": -0.14}, "agreement": "The slab's 4 methods with dispersion agree on the sign, and span 0.07 eV, or 50% of r²SCAN+rVV10's value. RPBE, without dispersion, has the same sign as r²SCAN+rVV10."}, {"quantity": "segregation energy to the third atomic layer", "definition": "As for the value before, at this site.", "eV": {"r²SCAN+rVV10": -0.04, "HSE06-D3(BJ)": -0.02, "rev-vdW-DF2": -0.04, "RPBE": -0.04, "ωB97M-V": -0.04}, "agreement": "The slab's 4 methods with dispersion agree on the sign, and span 0.02 eV. RPBE, without dispersion, has the same sign as r²SCAN+rVV10."}, {"quantity": "segregation energy to the fourth atomic layer", "definition": "As for the value before, at this site.", "eV": {"r²SCAN+rVV10": -0.02, "HSE06-D3(BJ)": -0.02, "rev-vdW-DF2": -0.02, "RPBE": -0.02, "ωB97M-V": -0.02}, "agreement": "The slab's 4 methods with dispersion agree on the sign, and span 0.00 eV."}], "states": {"about": "All of these are r²SCAN+rVV10's, unless a key names another method. An atom's number is its place in the cell, and a bonded neighbour is any atom within about 1.3 times the sum of the covalent radii, which at a saddle can be a mere contact. Bader's charges are left out where their basins were doubtful, and on a slab with covalent bonds between like atoms, where their signs can mislead. Löwdin's are on another scale, and are too positive by the electrons that their orbitals miss, as their mean shows. A slab's gap and edges are those of the whole thin slab at its k-points, surface states and underside included, so they aren't the material's own. Those points omit Γ, so they can overstate even the slab's gap, and serve only to compare states. The dipole is the whole cell's, and is positive where its positive end is on top.", "each": [{"state": "Pb in the top atomic layer", "formula": "PbSi₁₀₇H₂₄", "forms_relaxed_by_dft": 1, "bonded_neighbours_Å": {"Pb5": "H131 1.77, Si2 2.59, Si3 2.59, Si17 2.64"}, "loewdin_charges_e": {"Pb5": 0.18, "mean of all atoms": 0.04}, "gap_eV": {"r²SCAN+rVV10": 1.49, "HSE06-D3(BJ)": 1.9}, "band_edges_from_the_vacuum_eV": {"r²SCAN+rVV10": {"highest_filled": -5.02, "lowest_empty": -3.53}, "HSE06-D3(BJ)": {"highest_filled": -5.24, "lowest_empty": -3.34}}, "dipole_e_Å": -0.01, "positions_Å": "Si2 3.66 1.22 22.64; Si3 7.87 1.22 22.64; Pb5 5.77 2.71 22.86; Si17 5.77 4.14 20.64; H131 5.77 3.76 24.29"}, {"state": "Pb in the second atomic layer", "formula": "PbSi₁₀₇H₂₄", "forms_relaxed_by_dft": 1, "bonded_neighbours_Å": {"Pb17": "Si20 2.59, Si21 2.59, Si29 2.61, Si5 2.62"}, "loewdin_charges_e": {"Pb17": 0.07, "mean of all atoms": 0.04}, "gap_eV": {"r²SCAN+rVV10": 1.48, "HSE06-D3(BJ)": 1.88}, "band_edges_from_the_vacuum_eV": {"r²SCAN+rVV10": {"highest_filled": -4.96, "lowest_empty": -3.49}, "HSE06-D3(BJ)": {"highest_filled": -5.18, "lowest_empty": -3.3}}, "dipole_e_Å": 0.02, "positions_Å": "Si5 5.77 2.43 22.94; Pb17 5.77 4.02 20.86; Si20 3.70 5.57 20.71; Si21 7.83 5.57 20.71; Si29 5.77 2.63 18.65"}, {"state": "Pb in the third atomic layer", "formula": "PbSi₁₀₇H₂₄", "forms_relaxed_by_dft": 1, "bonded_neighbours_Å": {"Pb29": "Si26 2.57, Si27 2.57, Si41 2.58, Si17 2.59"}, "loewdin_charges_e": {"Pb29": 0.07, "mean of all atoms": 0.04}, "gap_eV": {"r²SCAN+rVV10": 1.44, "HSE06-D3(BJ)": 1.84}, "band_edges_from_the_vacuum_eV": {"r²SCAN+rVV10": {"highest_filled": -4.97, "lowest_empty": -3.54}, "HSE06-D3(BJ)": {"highest_filled": -5.19, "lowest_empty": -3.35}}, "dipole_e_Å": 0.0, "positions_Å": "Si17 5.77 4.21 20.94; Si26 3.68 1.23 18.76; Si27 7.85 1.23 18.76; Pb29 5.77 2.73 18.81; Si41 5.77 4.19 16.68"}, {"state": "Pb in the fourth atomic layer", "formula": "PbSi₁₀₇H₂₄", "forms_relaxed_by_dft": 1, "bonded_neighbours_Å": {"Pb41": "Si44 2.57, Si45 2.57, Si53 2.58, Si29 2.58"}, "loewdin_charges_e": {"Pb41": 0.08, "mean of all atoms": 0.04}, "gap_eV": {"r²SCAN+rVV10": 1.43, "HSE06-D3(BJ)": 1.83}, "band_edges_from_the_vacuum_eV": {"r²SCAN+rVV10": {"highest_filled": -4.96, "lowest_empty": -3.53}, "HSE06-D3(BJ)": {"highest_filled": -5.17, "lowest_empty": -3.34}}, "dipole_e_Å": 0.0, "positions_Å": "Si29 5.77 2.59 18.97; Pb41 5.77 4.07 16.86; Si44 3.68 5.57 16.84; Si45 7.85 5.57 16.84; Si53 5.77 2.60 14.74"}, {"state": "Pb in the sixth atomic layer", "formula": "PbSi₁₀₇H₂₄", "forms_relaxed_by_dft": 1, "bonded_neighbours_Å": {"Pb65": "Si68 2.57, Si69 2.57, Si77 2.57, Si53 2.58"}, "loewdin_charges_e": {"Pb65": 0.08, "mean of all atoms": 0.04}, "gap_eV": {"r²SCAN+rVV10": 1.43, "HSE06-D3(BJ)": 1.83}, "band_edges_from_the_vacuum_eV": {"r²SCAN+rVV10": {"highest_filled": -4.96, "lowest_empty": -3.53}, "HSE06-D3(BJ)": {"highest_filled": -5.17, "lowest_empty": -3.34}}, "dipole_e_Å": 0.0, "positions_Å": "Si53 5.77 2.59 15.12; Pb65 5.77 4.08 13.01; Si68 3.68 5.57 13.00; Si69 7.85 5.57 13.00; Si77 5.77 2.60 10.91"}]}, "run_times": ["r²SCAN+rVV10 relaxation in our DFT code, with the learned potential PET-MAD choosing the steps, 5 runs (132 atoms): 64 to 134 s each on 16 vCPUs (AMD EPYC, Intel Xeon).", "r²SCAN+rVV10 single point in our DFT code, with a search for lower electronic states, 5 runs (132 atoms): 89 to 454 s each on 16 vCPUs (AMD EPYC, Intel Xeon).", "rev-vdW-DF2 single point in our DFT code, with a search for lower electronic states, 5 runs (132 atoms): 56 to 209 s each on 16 vCPUs (AMD EPYC, Intel Xeon).", "RPBE single point in our DFT code, with a search for lower electronic states, 5 runs (132 atoms): 59 to 220 s each on 16 vCPUs (AMD EPYC, AMD EPYC 9755, Intel Xeon).", "HSE06-D3(BJ) single point in our DFT code, with a search for lower electronic states, 5 runs (132 atoms): 497 to 1,423 s each on 16 vCPUs (AMD EPYC, Intel Xeon).", "ωB97M-V single point in our DFT code, with a search for lower electronic states, 4 runs (132 atoms): 2,378 to 4,866 s each on 16 vCPUs (AMD EPYC, Intel Xeon).", "ωB97M-V single point in our DFT code, with a search for lower electronic states (132 atoms): 56 s on one H100."]}